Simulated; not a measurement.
{"formula": "RhPt9Cu2", "space_group": "P4/mmm", "property": "Bader charges", "method": {"name": "r²SCAN, with Bader's analysis of the density", "program": "our DFT code", "known_error": "In our tests on over 100 crystals, our DFT code's and VASP's mean charges of an element differed by 0.01 e in the median, and by about 0.3 e at most, in perchlorates, where our DFT code's match a calculation with all the electrons."}, "notes": ["A Bader charge is not an oxidation state: in a salt it's usually smaller, and in an alloy it also counts how the atoms share the space.", "Our own script averages the atoms' charges, and gives any maximum of the density on a bond between two like atoms of a non-metal or metalloid to those atoms.", "Electrons between the atoms, as in an electride, count as an atom's unless the density has a maximum there.", "The values leave out spin–orbit coupling.", "The remaining notes are on the crystal's structure and ground state.", "The magnetic orders were compared without spin–orbit coupling, which is strong on Rh, and can change which is lowest.", "r²SCAN can give a metal moments that are too large, or that the real one lacks, and can choose the wrong order."], "values": {"mean_charges_e": {"Rh": 0.33, "Pt": -0.15, "Cu": 0.49}, "mean_basin_volumes_Å3": {"Rh": 13.3, "Pt": 15.8, "Cu": 9.9}}, "structure": {"cell": {"a": 3.881, "c": 11.639}, "sites": [["Rh", "1a", 0, 0, 0], ["Pt", "1c", 0.5, 0.5, 0], ["Pt", "2e", 0, 0.5, 0.5], ["Pt", "2h", 0.5, 0.5, 0.3358], ["Pt", "4i", 0, 0.5, 0.1698], ["Cu", "2g", 0, 0, 0.3347]], "relaxed_in": "r²SCAN", "starting_structure": "a calculated one from the Alexandria database"}, "ground_state": {"method": "r²SCAN", "program": "our DFT code", "energy_above_hull_meV_per_atom": 4, "magnetic_order": "antiferromagnetic"}, "run_times": {"this_property": ["Our DFT code, r²SCAN single point with Bader charges (24 atoms, 324 k-points, spin-polarised): 37 s on 16 vCPUs (AMD EPYC)."]}}